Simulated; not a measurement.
{"formula": "LaAuIn6", "space_group": "P4/mmm", "property": "orbital make-up of the electronic states", "method": {"name": "r²SCAN, with Löwdin's projections of the states", "program": "our DFT code", "known_error": "In our tests on 61 crystals, our DFT code and VASP agreed within 0.05 eV on a centre and 1 point on a share nine times in ten, but another choice of orbitals often changes a share by 10 to 60% of itself, and typically moves a centre by 0.1 eV, or by 0.3 for an early metal's d and 0.7 for a metal's p."}, "notes": ["Our DFT code projects the states on free atoms' orbitals, made orthogonal by Löwdin's method, and our own script averages over energy, so counts and shares are approximate.", "A shell's centre is the mean energy of the middle 80% of its filled states, over all its element's atoms, and its marks are the means around their 10% and 90% points. Its count includes its share of the bonds, so a formally empty shell has one too.", "Energies are from the Fermi level, and states are counted down to −12 eV, or −17 for La 5d, In 5s and In 5p. A shell may have gaps between its marks, so its centre is a mean and needn't be a level. Weight in a distant band can pull a mark far out, and the centre too.", "Densities of states are of both spins, and are converged to about 5%, except beside narrow peaks and in dips. Those at the Fermi level are averaged over about 0.1 eV, so beside a steep edge they take in its tail.", "The rest of the states lies in shells that aren't named, such as most elements' outer s, or in no orbital, as between the atoms. Most metals' empty p shells aren't projected on, so their neighbours' counts and shares take in part of that weight.", "The d shell of La is wide enough to take in part of the neighbours' states, so its weight in the filled states and at the Fermi level can be too high.", "The f shell of La is empty in the free atom, so its count is mixed in from other states, and its weight in the filled states and at the Fermi level depends much on the projection.", "These states are calculated without spin–orbit coupling, which would split Au 5d and In 5p."], "values": {"filled_shells": {"La 5d": {"electrons_per_atom": 1.9, "centre_eV": -2.19, "lower_mark_eV": -6.3, "upper_mark_eV": -0.4}, "La 4f": {"electrons_per_atom": 0.2, "centre_eV": -1.0, "lower_mark_eV": -3.5, "upper_mark_eV": -0.1}, "Au 5d": {"electrons_per_atom": 9.6, "centre_eV": -5.36, "lower_mark_eV": -6.3, "upper_mark_eV": -4.1}, "In 5s": {"electrons_per_atom": 1.1, "centre_eV": -6.11, "lower_mark_eV": -9.1, "upper_mark_eV": -1.9}, "In 5p": {"electrons_per_atom": 2.1, "centre_eV": -3.47, "lower_mark_eV": -7.7, "upper_mark_eV": -0.9}}, "states_at_the_fermi_level_per_eV_per_atom": 0.26, "mean_states_per_eV_per_atom_in_ranges_from_the_fermi_level": {"−1.5 to 0 eV": 0.36, "−0.3 to 0 eV": 0.31, "0 to 0.3 eV": 0.25, "0 to 1.5 eV": 1.56}, "shares_at_the_fermi_level_percent": {"In 5p": 48, "La 5d": 18, "In 5s": 17, "La 4f": 10, "Au 5d": 2, "the rest": 5}, "states_at_the_fermi_level_per_eV_per_atom_of_its_element": {"La 5d": 0.39, "La 4f": 0.2, "Au 5d": 0.038, "In 5s": 0.06, "In 5p": 0.17}}, "structure": {"cell": {"a": 4.907, "c": 8.709}, "sites": [["La", "1a", 0, 0, 0], ["Au", "1b", 0, 0, 0.5], ["In", "2h", 0.5, 0.5, 0.1542], ["In", "4i", 0, 0.5, 0.3284]], "relaxed_in": "r²SCAN", "starting_structure": "a calculated one from the Alexandria database"}, "ground_state": {"method": "r²SCAN", "program": "our DFT code", "energy_above_hull_meV_per_atom": 63, "magnetic_order": "none"}, "notes_on_the_results": {"notes": ["Within 1.5 eV of the Fermi level the density of states, per eV and atom and averaged over about 0.1 eV, is highest (5.45) at +1.15 eV. It stays above half of that from +1.02 to +1.33 eV. Within 1.5 eV of the Fermi level it is lowest (0.23) at +0.10 eV."]}, "run_times": {"this_property": ["Our DFT code, r²SCAN single point with density of states (8 atoms, 196 k-points, 1,568-point k-mesh for the density of states): 16 s on 16 vCPUs (AMD EPYC)."]}}